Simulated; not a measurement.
{"formula": "Ca3TaO6", "space_group": "R-3", "property": "magnetic ground state among collinear orders", "method": {"name": "r²SCAN", "program": "dft", "known_error": "On oxides and halides that come out as metals without a U in our tests, it told rightly whether a magnet has a net moment or is an antiferromagnet in 25 of 44, and gave moments to 32 of 38 that have no magnetic order. Its competing phases and elements may have used one too. Put on one zero, their energies agreed within 0.13 meV per atom in nine of ten, but about one magnetic run in fifty ended in another state."}, "notes": ["The moments are spins alone, and a site's is that within a sphere whose radius is about 0.4 of its atom's shortest bond.", "A label such as O1 counts that element's sites, in the structure's order.", "The values with spin–orbit coupling rest on a further run, with no atom moved and the spins started along c. All the others leave it out.", "Without a U, r²SCAN can turn an insulating oxide or halide with moments into a metal.", "r²SCAN can give a metal moments that are too large, or that the real one lacks, and can choose the wrong order."], "caution": "Some of these results are doubtful; see the notes after them.", "structure": {"cell": {"a": 9.479, "c": 11.057}, "sites": [["Ca", "18f", 0.0396, 0.2688, 0.206], ["Ta", "3a", 0, 0, 0], ["Ta", "3b", 0, 0, 0.5], ["O", "18f", 0.0259, 0.179, 0.892], ["O", "18f", 0.0284, 0.1905, 0.4038]], "relaxed_in": "r²SCAN", "starting_structure": "a calculated one from the Alexandria database"}, "values": {"magnetic_order": "ferromagnetic", "kind_of_order_is_decided_in_this_method": false, "net_moment_μB_per_formula_unit": 1.0, "magnetisation_T": 0.081, "site_moments_μB": {"O1": 0.15, "O2": 0.18}, "spin_polarisation_at_fermi_level_percent": -100, "whole_band_gap_of_the_insulating_spin_eV": 5.46, "with_spin_orbit": {"sizes_of_spin_moments_μB": {"O": 0.16}, "net_spin_moment_μB_per_formula_unit": 1.0}, "without_it_on_the_same_k_points": {"sizes_of_spin_moments_μB": {"O": 0.16}, "net_spin_moment_μB_per_formula_unit": 1.0}, "list_of_orders": [{"order": "parallel spins", "energy_meV_per_magnetic_atom": 0}, {"order": "parallel spins on O2 with the smaller O2 opposed (0.2 μB on only half of the O)", "energy_meV_per_magnetic_atom": 4.9}, {"order": "no moments", "energy_meV_per_magnetic_atom": 12.4}]}, "ground_state": {"method": "r²SCAN", "program": "dft", "energy_above_hull_meV_per_atom": 93}, "notes_on_the_results": {"notes": ["By their coarse meshes of k-points, the list's energies can be several meV off.", "The polarisation is averaged over about 0.1 eV, and is negative since it favours the minority spin.", "The magnetic order is undecided, since the lowest states are too close to rank with confidence. One of them has a net moment of 0.6 μB per formula unit, and the values are for another.", "This is the lowest state found from 11 collinear starts. The list's distances and energies, per O, are from rougher runs with fewer k-points, on the structure relaxed from parallel spins. With the full k-points, and relaxed only where that promised a gain, the best other state lies 12.4 meV per O higher.", "It is a half-metal, with its gap in the majority spin."]}}